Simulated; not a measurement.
{"formula": "VAl", "space_group": "Pmma", "property": "electric field gradients and quadrupole couplings", "method": {"name": "r²SCAN", "program": "dft", "known_error": "In our tests on 74 crystals, none a known magnet or with a U, 83 quadrupole couplings lay typically 10% from the measured ones, but small ones can be far off, and in four salts with nearly degenerate d orbitals Fe's Mössbauer splittings were mostly 1.6 to 3 times too large."}, "notes": ["The gradients are for atoms at rest. Vzz is the tensor's principal value of largest size. A coupling is the size of eQVzz/h, for the isotope's tabulated quadrupole moment Q (Stone, IAEA, INDC(NDS)-0833, 2021).", "The gradients are those of the magnetic state, whose order, uneven filling of the orbitals or slight distortion can give a site a gradient or an asymmetry that the structure's symmetry forbids. Where it makes a site's atoms differ, the largest is given. An NQR line leaves out the hyperfine field of that order, which would split it.", "The remaining notes are on the crystal's structure and ground state.", "r²SCAN can give a metal moments that are too large, or that the real one lacks, and can choose the wrong order."], "caution": "Some of these results are doubtful; see the notes after them.", "structure": {"cell": {"a": 4.418, "b": 2.686, "c": 4.835}, "sites": [["V", "2e", 0.25, 0, 0.1403], ["Al", "2f", 0.25, 0.5, 0.6522]], "relaxed_in": "r²SCAN", "starting_structure": "a calculated one from the Open Quantum Materials Database"}, "values": {"sites": {"V": {"Vzz_1e21_V_per_m2": 0.84, "asymmetry": 0.32, "isotope": "51V", "quadrupole_coupling_size_MHz": 1.05, "highest_NQR_line_MHz": 0.224}, "Al": {"Vzz_1e21_V_per_m2": -1.25, "asymmetry": 0.5, "Vzz_axis": "along c", "isotope": "27Al", "quadrupole_coupling_size_MHz": 4.42, "highest_NQR_line_MHz": 1.27}}}, "ground_state": {"method": "r²SCAN", "program": "dft", "energy_above_hull_meV_per_atom": 79, "magnetic_order": "antiferromagnetic"}, "notes_on_the_results": {"notes": ["By Löwdin's projections, Al's p orbital along the axis of Vzz holds 0.91 electrons, and the two across it 0.79 each on average. These counts move charge from anions to cations, so they compare only between sites with like neighbours, and to about 0.03 electron. In our tests an imbalance of under 0.2 electron followed the gradient poorly.", "At V, a coarser mesh of k-points may change the gradient by up to a quarter, or by 0.04 × 10²¹ V/m² where it is small.", "The remaining notes are on the crystal's structure and ground state.", "The crystal lies 79 meV per atom above another structure of this formula, one from OQMD in space group P2_1/m."]}, "run_times": {"this_property": ["r²SCAN single point with electric field gradients, 2 runs (8 atoms, spin-polarised): 33 s (1,728 k-points) and 49 s (3,510 k-points) on 16 vCPUs (Intel Xeon).", "r²SCAN single point (8 atoms, 1,920 k-points, spin-polarised): 30 s on 16 vCPUs (Intel Xeon).", "Together these used 30 vCPU-minutes."]}}